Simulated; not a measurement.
{"formula": "Zr2AgIn2", "space_group": "C2/m", "property": "orbital make-up of the electronic states", "method": {"name": "r²SCAN, with Löwdin's projections of the states", "program": "our DFT code", "known_error": "In our tests on 61 crystals, our DFT code and VASP agreed within 0.05 eV on a centre and 1 point on a share nine times in ten, but another choice of orbitals often changes a share by 10 to 60% of itself, and typically moves a centre by 0.1 eV, or by 0.3 for an early metal's d and 0.7 for a metal's p."}, "notes": ["Our DFT code projects the states on free atoms' orbitals, made orthogonal by Löwdin's method, and our own script averages over energy, so counts and shares are approximate.", "A shell's centre is the mean energy of the middle 80% of its filled states, over all its element's atoms, and its marks are the means around their 10% and 90% points. Its count includes its share of the bonds, so a formally empty shell has one too.", "Energies are from the Fermi level, and states are counted down to −12 eV, or −17 for Zr 4d, In 5s and In 5p. A shell may have gaps between its marks, so its centre is a mean and needn't be a level. Weight in a distant band can pull a mark far out, and the centre too.", "Densities of states are of both spins, and are converged to about 5%, except beside narrow peaks and in dips. Those at the Fermi level are averaged over about 0.1 eV, so beside a steep edge they take in its tail.", "The rest of the states lies in shells that aren't named, such as most elements' outer s, or in no orbital, as between the atoms. Most metals' empty p shells aren't projected on, so their neighbours' counts and shares take in part of that weight.", "These states are calculated without spin–orbit coupling, which would split In 5p."], "values": {"filled_shells": {"Zr 4d": {"electrons_per_atom": 3.1, "centre_eV": -1.47, "lower_mark_eV": -4.6, "upper_mark_eV": -0.3}, "Ag 4d": {"electrons_per_atom": 9.7, "centre_eV": -5.27, "lower_mark_eV": -6.0, "upper_mark_eV": -4.4}, "In 5s": {"electrons_per_atom": 1.1, "centre_eV": -5.98, "lower_mark_eV": -8.6, "upper_mark_eV": -2.4}, "In 5p": {"electrons_per_atom": 2.3, "centre_eV": -3.04, "lower_mark_eV": -6.9, "upper_mark_eV": -0.7}}, "states_at_the_fermi_level_per_eV_per_atom": 0.57, "mean_states_per_eV_per_atom_in_ranges_from_the_fermi_level": {"−1.5 to 0 eV": 0.72, "−0.3 to 0 eV": 0.67, "0 to 0.3 eV": 0.45, "0 to 1.5 eV": 0.54}, "shares_at_the_fermi_level_percent": {"Zr 4d": 74, "In 5p": 15, "Ag 4d": 2, "In 5s": 2, "the rest": 7}, "states_at_the_fermi_level_per_eV_per_atom_of_its_element": {"Zr 4d": 1.06, "Ag 4d": 0.069, "In 5s": 0.023, "In 5p": 0.21}}, "structure": {"cell": {"a": 12.318, "b": 3.276, "c": 10.6, "beta": 96.2}, "sites": [["Zr", "4i", 0.048, 0, 0.1487], ["Zr", "4i", 0.1552, 0, 0.4316], ["Ag", "4i", 0.2489, 0, 0.7629], ["In", "4i", 0.3483, 0, 0.0524], ["In", "4i", 0.4331, 0, 0.3546]], "relaxed_in": "r²SCAN", "starting_structure": "a calculated one from the Alexandria database"}, "ground_state": {"method": "r²SCAN", "program": "our DFT code", "energy_above_hull_meV_per_atom": 123, "magnetic_order": "none"}, "notes_on_the_results": {"notes": ["Within 1.5 eV of the Fermi level the density of states, per eV and atom and averaged over about 0.1 eV, is highest (1.00) at −0.50 eV. It stays above half of that from −2.33 to +0.13 eV, which reaches beyond those 1.5 eV. Within 1.5 eV of the Fermi level it is lowest (0.33) at +0.30 eV."]}, "run_times": {"this_property": ["Our DFT code, r²SCAN single point with density of states (10 atoms, 484 k-points, 3,087-point k-mesh for the density of states): 2.1 min on 16 vCPUs (Intel Xeon)."]}}